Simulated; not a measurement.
{"formula": "SrCaAu2Ge2", "space_group": "P-3m1", "property": "electric field gradients and quadrupole couplings", "method": {"name": "r²SCAN", "program": "dft", "known_error": "These runs use the DFT code's usual PAW data, as the ground state did."}, "notes": ["The gradients are for atoms at rest. Vzz is the tensor's principal value of largest size. A coupling is the size of eQVzz/h, for the isotope's tabulated quadrupole moment Q (Stone, IAEA, INDC(NDS)-0833, 2021).", "Spin–orbit coupling is left out, which can move the gradients at and beside Au. In our tests it moved some heavy elements' by next to nothing, and Bi's in Bi₂Se₃ by over half.", "The gradients are those of the magnetic state, whose order, uneven filling of the orbitals or slight distortion can give a site a gradient or an asymmetry that the structure's symmetry forbids. Where it makes a site's atoms differ, the largest is given. An NQR line leaves out the hyperfine field of that order, which would split it.", "The remaining notes are on the crystal's structure and ground state.", "r²SCAN can give a metal moments that are too large, or that the real one lacks, and can choose the wrong order."], "caution": "Some of these results are doubtful; see the notes after them.", "values": {"sites": {"Sr": {"Vzz_1e21_V_per_m2": -1.51, "asymmetry": 0.0, "isotope": "87Sr", "quadrupole_coupling_size_MHz": 11.2, "highest_NQR_line_MHz": 1.86}, "Ca": {"Vzz_1e21_V_per_m2": 0.01}, "Au": {"Vzz_1e21_V_per_m2": 33.4, "asymmetry": 0.0, "Vzz_axis": "along c", "isotope": "197Au", "quadrupole_coupling_size_MHz": 442, "highest_NQR_line_MHz": 221}, "Ge": {"Vzz_1e21_V_per_m2": 1.96, "asymmetry": 0.0, "isotope": "73Ge", "quadrupole_coupling_size_MHz": 9.28, "highest_NQR_line_MHz": 1.55}}}, "structure": {"cell": {"a": 4.419, "c": 8.432}, "sites": [["Sr", "1a", 0, 0, 0], ["Ca", "1b", 0, 0, 0.5], ["Au", "2d", "1/3", "2/3", 0.2685], ["Ge", "2d", "1/3", "2/3", 0.737]], "relaxed_in": "r²SCAN", "starting_structure": "a calculated one from the Alexandria database"}, "ground_state": {"method": "r²SCAN", "program": "dft", "energy_above_hull_meV_per_atom": 41, "magnetic_order": "ferromagnetic", "kind_of_order_is_decided_in_this_method": false}, "notes_on_the_results": {"notes": ["By Löwdin's projections in the DFT code, Au's d orbitals hold 9.59 electrons, and dxy + dx²−y² − (dxz + dyz)/2 − dz² is −0.09, with z along the axis of Vzz. These counts move charge from anions to cations, so they compare only between sites with like neighbours, and to about 0.03 electron. A positive imbalance makes Vzz more positive, but uneven p orbitals, which aren't counted, often outweigh it.", "The gradient at Au is less sure than the known error says. Those of linear gold(I) were 11 to 38% too small, and those of square-planar gold(III) up to 1.9 mm/s off, most of all where the measured one is near zero.", "At Sr, Ca and Ge, a coarser mesh of k-points may change the gradient by up to a quarter, or by 0.04 × 10²¹ V/m² where it is small.", "At Ca the asymmetry comes out as 0.00, and 43Ca's coupling and highest NQR line as 0.0057 and 0.0012 MHz. Only Vzz is given as a value, and it shows only that the gradient is near zero, since in a metal so small a one may be mostly the k-mesh's noise.", "The remaining notes are on the crystal's structure and ground state.", "Another structure of this formula, one from our own calculations in space group P-6m2, lies 38 meV per atom below the crystal."]}, "run_times": {"this_property": ["r²SCAN single point with electric field gradients (6 atoms, 3,630 k-points, spin-polarised): 2.3 min on 16 vCPUs (Intel Xeon).", "r²SCAN single point with electric field gradients on a coarser k-mesh as a check (6 atoms, 1,800 k-points, spin-polarised): 2.4 min on 4 vCPUs (Intel Xeon).", "r²SCAN single point (6 atoms, 726 k-points, spin-polarised): 57 s on 4 vCPUs (AMD EPYC).", "Together these used 50 vCPU-minutes."]}}